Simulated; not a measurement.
{"formula": "Sc6CrSb2", "space_group": "P-62m", "property": "plasma frequency and Fermi velocity", "method": {"name": "r²SCAN", "program": "The DFT code and BoltzTraP2 26.3.1", "known_error": "In our tests on 28 metals, its plasma frequencies missed the measured ones by 13% in the median and were mostly too high, most of all in the magnets Fe and FeSn, at 1.7 and 2.6 times the measured."}, "notes": ["BoltzTraP2 interpolated the bands from 108 irreducible k-points. The sums over the Fermi surface are at 300 K, without spin–orbit coupling. The plasma frequency is Drude's, unscreened. All electrons are taken to have one mean free path λ, which isn't calculated. Correlations that make electrons heavier are left out.", "These are the figures of the magnetic order that is given, and can change much with that order.", "The remaining notes are on the crystal's structure and ground state.", "r²SCAN puts the magnetic metals Cr, Fe and Co too low in energy beside many of their compounds, so one that has been made can seem unstable, most of all where that element is among its competing phases.", "r²SCAN can give a metal moments that are too large, or that the real one lacks, and can choose the wrong order."], "structure": {"cell": {"a": 7.618, "c": 4.114}, "sites": [["Sc", "3f", 0.402, 0, 0], ["Sc", "3g", 0.762, 0, 0.5], ["Cr", "1a", 0, 0, 0], ["Sb", "2d", "1/3", "2/3", 0.5]], "relaxed_in": "r²SCAN", "starting_structure": "a calculated one from the Alexandria database"}, "values": {"plasma_frequency_eV": 1.53, "rms_fermi_velocity_1e5_m_per_s": 2.87, "resistivity_times_mean_free_path_1e-16_ohm_m2": 62.8, "lowest_plasma_frequency_eV": 1.16, "highest_plasma_frequency_eV": 2.08, "resistivity_times_mean_free_path_along_best_axis_1e-16_ohm_m2": 35.1, "resistivity_times_mean_free_path_along_worst_axis_1e-16_ohm_m2": 103, "spin_polarisation_of_current_percent": 9}, "ground_state": {"method": "r²SCAN", "program": "dft", "energy_above_hull_meV_per_atom": 7, "magnetic_order": "ferrimagnetic"}, "notes_on_the_results": {"notes": ["The plasma frequency is 1.16 eV in the ab plane and 2.08 along c, with a root mean square of 1.53.", "The resistivity times λ is 103 × 10⁻¹⁶ Ω m² in the ab plane and 35.1 along c, with a harmonic mean of 62.8.", "The mean plasma frequency is 1.13 eV for the majority spin and 1.03 eV for the minority spin, which add in squares. In these sums the two spins have 0.17 and 0.08 states per eV and atom, with root-mean-square velocities of 2.60 and 3.37 × 10⁵ m/s. With one relaxation time, the current's spin polarisation is 9%, in favour of the majority spin."]}, "run_times": {"this_property": ["r²SCAN single point with band energies, 3 runs (9 atoms, 588 k-points, spin-polarised): from 19 s (bands at 42 k-points) to 48 s (bands at 320 k-points) on 16 vCPUs (AMD EPYC), summing to 91 s.", "BoltzTraP2, band interpolation and Boltzmann transport, 2 runs (9 atoms, 12 bands): 4 s (42 irreducible k-points) and 5 s (108 irreducible k-points) on 4 vCPUs (AMD EPYC).", "Together these used 25 vCPU-minutes."]}}